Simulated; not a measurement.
{"step": "Si–H + H on an anion → bare Si + H₂, in a cell of charge +1", "site": "a dangling bond on Si, backed by three O", "place": "3.6 Å into the amorphous SiO₂ from interface 2, Si(001) under SiO₂", "stack": "SiO₂ on Si(001) (model 3)", "series": ["the step X–H + H on an anion → bare X + H₂, in a cell of charge +1 (X is the site's own atom), at the dangling bonds in a stack of SiO₂ on Si(001) (model 3)", "X–H + H on an anion → bare X + H₂, in a cell of charge +1 (X is the site's own atom), at the dangling bond that H113 leaves in a stack of SiO₂ on Si(001) (model 3), and in stacks of the same bonding, by the channel's share of Ge"], "model": "The clean cell has 208 atoms and is 10.9 × 10.9 Å in the plane. It repeats 18 Å of Si and 12 Å of amorphous SiO₂, with no vacuum. In the plane the Si has r²SCAN's lattice constant (a = 5.444 Å). The film is one small, fully bonded network of about 2.2 g/cm³, which stands in for the glass. The channel's atoms with one, two and three bonds to O number 2, 5 and 2 at interface 1, and 2, 5 and 0 at interface 2. The cell is one of 48 networks that were annealed by switching bonds under a model of springs, with six H atoms on chosen sorts of site. The learned potential PET-MAD relaxed the lowest, and r²SCAN chose among eight for a low energy, a clean gap, a small field in the channel and a usual density. The cell was aged until 47 anneals and pushes with PET-MAD proposed nothing that r²SCAN put 0.01 eV lower. r²SCAN then relaxed its atoms and its period. A real interface has many local structures, and this is only one. The disorder of so small a cell leaves a built-in field of about 0.5 V/nm in the film, in HSE06, which shifts its levels with depth.", "method": "Plane-wave PAW DFT in our DFT code, with waves that fade out about a cutoff of 510 eV and end at 561, the one k-point (¼, ¼, ¼) and 0.01 eV of Gaussian smearing. A model of springs sketched routes for this step, with its possible partners and the sides from which they meet. A learned potential followed those, and proposed 4 routes. The meta-GGA r²SCAN took a single point at each one's top, and relaxed the ends of the lowest 1, with all atoms free in a fixed lattice. It ran a climbing-image nudged elastic band of five inner images on 1 of them. The screened hybrid HSE06 then relaxed that route's ends and band again. The values in the double range-separated hybrid HISS are single points on HSE06's structures. A charge's periodic images are removed by this study's own solution of Komsa and Pasquarello's model for layered dielectrics. A band edge is the bulk's in the same functional, lined up by the potential in its layer. Every functional's start, top and end were solved with a search for lower electronic states. This is one step at one site of one model, and another mechanism can be lower. The energies have no vibrations, tunnelling or temperature.", "known_errors": "Against 10 measured activation energies of H₂'s reaction with dangling bonds and of the H's loss, with zero-point terms, HSE06 was 0.35 eV off on average (16% of their size). That missed our marks, but beat predicting no change between like cases. The others' mean misses were: HISS 0.36 eV (17%), r²SCAN 0.39 eV (18%). At the Si and Ge of a channel, its barriers counted from H₂ in the gas were on average 0.33 eV too low (21%), and its energies to free an H atom 0.48 eV too high (18%). Some of the measured barriers count from H₂ dissolved in the oxide, which could move that first error by 0.1 eV (6%) either way. Those are all in Si, SiGe, SiC or SiO₂, and no other material's, passivant's or step's energy was checked. This stack's HSE06 barrier for holes from Si into amorphous SiO₂, as a mean over its interfaces, is 0.69 eV (15%) under the median of 4 laboratories' measurements. This stack's HSE06 barrier for electrons from the valence edge of Si into amorphous SiO₂, as a mean over its interfaces, is 0.55 eV (13%) under the median of 2 laboratories' measurements. In 162 cases drawn at random, a wider search from another seed found a top over 0.1 eV lower in r²SCAN for 11, by up to 1.05 eV (65% of its barrier). In 124 cases, VASP's r²SCAN barrier on the same structures differed by 0.01 eV on average (0.9%). A site alone was relaxed once from the clean stack's structure, with no search for lower forms. ", "conventions": "The reaction energy is the end's less the start's. Each is this route's own local minimum, with the reactants or the products side by side, and their lowest form can lie well under it. Atoms keep their numbers in the clean stack, but for added ones and the site's own H, which follow those, and z runs across the layers. Each near atom is given in one periodic image, so a bond may cross the cell's edge. An IAO charge is an atom's charge in our DFT code's intrinsic atomic orbitals. This thin cell's gap is wider than the bulk's, so it can hold a carrier on atoms that it would leave in a thick layer.", "bonds_in_HSE06": {"broken": ["Si112–H209", "O143–H210"], "formed": ["H209–H210"]}, "barrier_eV": {"HSE06": 0.75, "HISS": 0.85, "r²SCAN": 0.65}, "reverse_barrier_eV": {"HSE06": 0.33, "HISS": 0.43, "r²SCAN": 0.31}, "reaction_energy_eV": {"HSE06": 0.42, "HISS": 0.42, "r²SCAN": 0.34}, "eV over the neutral dangling bond alone, H₂ in the gas and a hole at the valence edge of Si": {"start": {"HSE06": -0.75, "HISS": -0.97, "r²SCAN": -0.34}, "top": {"HSE06": 0.0, "HISS": -0.12, "r²SCAN": 0.3}, "end": {"HSE06": -0.33, "HISS": -0.55, "r²SCAN": -0.01}}, "agreement_of_the_functionals": {"spread_of_the_barrier": "0.20 eV, or 27% of HSE06's barrier", "all_give_the_reaction_energy_one_sign": true}, "paths": {"HSE06": {"distance_along_it_angstrom": [0.0, 0.42, 0.9, 1.37, 1.86, 2.49, 2.95], "uncorrected_energy_eV": [0.0, 0.02, 0.17, 0.75, 0.57, 0.44, 0.43], "lengths_angstrom": {"Si112–H209": [1.48, 1.49, 1.5, 1.69, 1.89, 1.98, 2.01], "O143–H210": [0.97, 0.98, 1.01, 1.44, 1.92, 2.38, 2.69], "H209–H210": [2.03, 1.8, 1.43, 0.91, 0.78, 0.77, 0.77]}}, "r²SCAN": {"distance_along_it_angstrom": [0.0, 0.51, 0.95, 1.43, 1.98, 2.47, 2.96], "uncorrected_energy_eV": [0.0, 0.02, 0.15, 0.65, 0.47, 0.37, 0.35], "lengths_angstrom": {"Si112–H209": [1.48, 1.49, 1.5, 1.69, 1.92, 2.0, 2.03], "O143–H210": [0.98, 0.98, 1.01, 1.45, 1.96, 2.32, 2.65], "H209–H210": [2.05, 1.78, 1.43, 0.91, 0.78, 0.76, 0.76]}}}, "hydrogen's_vibrations_in_r²SCAN": {"moving_atoms_with_all_others_held": ["H209", "H210"], "harmonic_modes_per_cm": {"start": [392, 829, 884, 1191, 2165, 3472], "top": ["339i", 563, 1055, 1131, 1544, 2230], "end": [111, 342, 380, 554, 871, 4111]}, "zero_point_energy_to_add_eV": {"barrier": {"H": -0.149, "D": -0.106}, "reverse_barrier": {"H": 0.009, "D": 0.007}, "reaction_energy": {"H": -0.159, "D": -0.112}}}, "rates": {"about": "Estimates as (kT/h) exp(−barrier/kT), with any zero-point term above, and with no entropy or tunnelling. They are for atoms that already lie as at that end, so the supply of a reactant isn't in them. A barrier under 0.15 eV has none, nor has a path with no top between its ends, or an end that is held or that lies over a dip. The isotope ratio is from the harmonic partition functions of the modes above. An error of 0.1 eV is a factor of 18 at 125 °C, and of 6 at 400 °C.", "forward at 125 °C": {"log10_per_second": {"HSE06": 5.3, "HISS": 4.0, "r²SCAN": 6.6}, "spread_in_decades": 2.6, "rate_over_that_with_D_for_every_moving_H": 4.1}, "forward at 400 °C": {"log10_per_second": {"HSE06": 8.6, "HISS": 7.9, "r²SCAN": 9.4}, "spread_in_decades": 1.5, "rate_over_that_with_D_for_every_moving_H": 2.5}, "reverse at 125 °C": {"log10_per_second": {"HSE06": 8.6, "HISS": 7.4, "r²SCAN": 8.9}, "spread_in_decades": 1.5, "rate_over_that_with_D_for_every_moving_H": 1.7}, "reverse at 400 °C": {"log10_per_second": {"HSE06": 10.6, "HISS": 9.9, "r²SCAN": 10.8}, "spread_in_decades": 0.9, "rate_over_that_with_D_for_every_moving_H": 1.8}}, "electrons_in_HSE06": {"gap of Si, eV": 1.13, "start": {"iao_charges": {"H209": -0.21, "H210": 0.44, "Si112": 1.61, "O143": -0.75}}, "top": {"iao_charges": {"H209": -0.1, "H210": 0.25, "Si112": 1.78, "O143": -0.85}}, "end": {"iao_charges": {"H209": 0.08, "H210": 0.08, "Si112": 1.86, "O143": -0.93}}}, "ends_in_HSE06": {"start": [{"atom": "H209", "bonds_angstrom": {"Si112": 1.483}}, {"atom": "H210", "bonds_angstrom": {"O143": 0.974}}, {"atom": "Si112", "bonds_angstrom": {"H209": 1.483, "O199": 1.598, "O195": 1.6, "O151": 1.653}, "bond_angles_degrees": [104.5, 106.0, 108.9, 110.2, 113.2, 113.7]}, {"atom": "O143", "bonds_angstrom": {"H210": 0.974, "Si140": 1.785, "Si130": 1.802}, "bond_angles_degrees": [108.4, 112.6, 133.1]}], "end": [{"atom": "H209", "bonds_angstrom": {"H210": 0.768}}, {"atom": "H210", "bonds_angstrom": {"H209": 0.768}}, {"atom": "Si112", "bonds_angstrom": {"O195": 1.556, "O199": 1.557, "O151": 1.571}, "bond_angles_degrees": [115.5, 119.7, 122.6]}, {"atom": "O143", "bonds_angstrom": {"Si130": 1.622, "Si140": 1.649}, "bond_angles_degrees": [136.9]}]}, "near_atoms_in_HSE06_angstrom": {"start": {"H210": [0.67, -0.23, -0.43], "H209": [-1.11, 0.67, -0.06], "O143": [1.32, -0.9, -0.18], "Si112": [-1.92, -0.43, 0.51], "O151": [-0.81, -1.48, 1.15], "Si130": [0.45, -2.28, 0.58], "Si140": [2.96, -0.23, 0.05], "O195": [-2.64, -1.22, -0.68], "O199": [-2.94, 0.15, 1.6], "O170": [2.89, 0.32, 1.55], "O164": [0.06, -3.27, -0.6], "O202": [1.38, 2.49, 1.83], "O163": [3.19, 0.99, -0.96], "O161": [1.07, 0.36, 3.4], "Si120": [2.13, 1.3, 2.63], "O167": [1.43, -2.99, 1.61], "O159": [3.78, -1.55, -0.26], "O178": [-0.85, 3.68, 1.39], "Si121": [-3.41, -1.76, -1.99], "O145": [-3.3, -0.65, -3.15], "Si129": [-3.89, 0.95, 2.66], "O162": [-3.25, 3.73, 0.28], "Si142": [-1.97, 4.62, 0.73], "O160": [-2.63, -3.11, 3.39], "Si118": [4.54, -2.65, -1.23]}, "top, those over 0.1 Å from the start": {"H210": [0.0, 0.0, 0.0], "H209": [-0.77, 0.48, 0.03], "O143": [1.17, -0.84, -0.02], "Si112": [-1.9, -0.63, 0.61], "O151": [-0.87, -1.68, 1.23], "Si140": [2.77, -0.23, 0.04], "O195": [-2.57, -1.11, -0.73], "O199": [-2.8, 0.23, 1.58], "O163": [3.08, 1.01, -0.95], "O159": [3.65, -1.52, -0.33]}, "end, those over 0.1 Å from the start": {"H210": [-0.82, 0.62, -0.22], "H209": [-1.27, 1.09, 0.19], "Si112": [-2.04, -0.7, 0.67], "Si130": [0.57, -2.21, 0.51], "Si140": [2.85, -0.26, 0.02], "O159": [3.86, -1.48, -0.28]}}, "run_times": ["r²SCAN relaxation in our DFT code (208 atoms): 37 s on 16 vCPUs (AMD EPYC).", "r²SCAN single point with a search for lower states in our DFT code, 5 runs (207 to 209 atoms): 67 to 112 s each on 16 vCPUs (AMD EPYC, Intel Xeon).", "sketches of the reaction's routes from a model of springs: 3 s on 2 vCPUs (Intel Xeon).", "searches for saddles and their ends with a learned potential, and not DFT (209 atoms): 19 s on one shared H100.", "r²SCAN single point in our DFT code, 4 runs (209 atoms): 22 to 43 s each on 16 vCPUs (AMD EPYC, Intel Xeon).", "r²SCAN relaxation of a reaction's end in our DFT code, 3 runs (207 to 209 atoms): 64 to 118 s each on 16 vCPUs (AMD EPYC, Intel Xeon).", "r²SCAN elastic band in our DFT code (209 atoms): 401 s on 16 vCPUs (AMD EPYC).", "HSE06 relaxation in our DFT code (208 atoms): 17 s on one H200.", "HSE06 single point with a search for lower states in our DFT code, 5 runs (207 to 209 atoms): 24 to 31 s each on one H200.", "HSE06 relaxation of a reaction's end in our DFT code, 3 runs (207 to 209 atoms): 11 to 19 s each on one H200.", "HSE06 elastic band in our DFT code (209 atoms): 61 s on one H200.", "HISS single point with a search for lower states in our DFT code, 5 runs (207 to 209 atoms): 41 to 53 s each on one H200.", "r²SCAN displacements of hydrogen in our DFT code, 3 runs (209 atoms): 159 to 481 s each on 16 vCPUs (AMD EPYC, Intel Xeon)."]}